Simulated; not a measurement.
{"formula": "Mg2CuSi", "space_group": "Amm2", "property": "Bader charges", "method": {"name": "r²SCAN, with Bader's analysis of the density", "program": "our DFT code", "known_error": "In our tests on over 100 crystals, our DFT code's and VASP's mean charges of an element differed by 0.01 e in the median, and by about 0.3 e at most, in perchlorates, where our DFT code's match a calculation with all the electrons."}, "notes": ["A Bader charge is not an oxidation state: in a salt it's usually smaller, and in an alloy it also counts how the atoms share the space.", "Our own script averages the atoms' charges, and gives any maximum of the density on a bond between two like atoms of a non-metal or metalloid to those atoms.", "Electrons between the atoms, as in an electride, count as an atom's unless the density has a maximum there."], "values": {"mean_charges_e": {"Mg": 1.55, "Cu": -1.45, "Si": -1.65}, "mean_basin_volumes_Å3": {"Mg": 6.5, "Cu": 25.4, "Si": 28.9}}, "structure": {"cell": {"a": 4.06, "b": 3.341, "c": 9.934}, "sites": [["Mg", "2a", 0, 0, 0], ["Mg", "2b", 0.5, 0, 0.3167], ["Cu", "2a", 0, 0, 0.7209], ["Si", "2b", 0.5, 0, 0.5957]], "relaxed_in": "r²SCAN", "starting_structure": "a calculated one from the Alexandria database"}, "ground_state": {"method": "r²SCAN", "program": "our DFT code", "energy_above_hull_meV_per_atom": 143, "magnetic_order": "none"}, "run_times": {"this_property": ["Our DFT code, r²SCAN single point with Bader charges (4 atoms, 3,072 k-points): 39 s on 4 vCPUs (Intel Xeon)."]}}